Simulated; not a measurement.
{"formula": "SnB4O7", "space_group": "Pmn2_1", "property": "point defect", "of": {"defect": "interstitial Sn"}, "method": {"name": "r²SCAN supercell at one k-point, searched from several starting structures in PBEsol, relaxed in VASP, given its energies by single points in our DFT code, corrected for its size, and set against HSE06's band edges", "program": "VASP 6.6.1 for the supercells' structures, with our DFT code for their energies, our DFT code for the band edges and the permittivity, and pydefect 0.10.1 for the correction", "known_error": "This sort of defect wasn't checked systematically, but donors' levels deeper than 0.1 eV were 0.4 eV from measured ones on average, and anion vacancies' 0.6 eV; formation energies were 0.5 eV off for Schottky and Frenkel pairs, nearly all in halides, and a like calculation of neutral oxygen vacancies was 0.8 eV off. All those tests but the oxygen vacancies' had VASP's energies for the supercells, and not our DFT code's. The cells weren't relaxed again in our DFT code, which would usually change the energies only slightly. A capture's relaxation and emission peak are more sensitive to that."}, "notes": ["Charges from +4 to 0 were calculated, in a supercell of 120 atoms whose images lie 9.6 Å apart. There, at one mean-value k-point, away from Γ, VASP relaxed 19 defect structures with PBEsol, and then, with r²SCAN, the best at each charge that the defect held. A relaxation stops, often at its first step in the second functional, once it is predicted to gain under 4 meV more in the first or 8 meV in the second, and that gain is counted. One that runs out of steps may have up to 50 meV left. The size correction (after Kumagai and Oba) uses a static permittivity of 13 to 27 by axis.", "The remaining notes are on the crystal's structure and ground state.", "The measured crystal that matches it was made under high pressure, and may be only metastable at normal pressure.", "The gap in r²SCAN is typically 20 to 30% too narrow, by our tests."], "caution": "Some of these results are doubtful; see the notes after them.", "structure": {"cell": {"a": 10.872, "b": 4.451, "c": 4.237}, "sites": [["Sn", "2a", 0, 0.1705, 0], ["B", "4b", 0.1227, 0.6721, 0.445], ["B", "4b", 0.2489, 0.8238, 0.9143], ["O", "2a", 0, 0.768, 0.3361], ["O", "4b", 0.1382, 0.7273, 0.7744], ["O", "4b", 0.143, 0.3591, 0.3645], ["O", "4b", 0.2189, 0.8713, 0.2684]], "relaxed_in": "r²SCAN", "starting_structure": "a measured one from the Crystallography Open Database"}, "values": {"host_band_gap_eV": 4.79, "stable_charges": [4, 2, 1, 0], "further_charges_may_be_stable": true, "transition_levels": [{"charges": "+4/+2", "above_valence_band_eV": 1.94, "below_conduction_band_eV": 2.85}, {"charges": "+2/+1", "above_valence_band_eV": 3.1, "below_conduction_band_eV": 1.69}, {"charges": "+1/0", "above_valence_band_eV": 3.1, "below_conduction_band_eV": 1.69}], "formation_energy_with_fermi_level_at_valence_band_top_eV": {"+4": -1.73, "+3": 0.32, "+2": 2.15, "+1": 5.25, "0": 8.35}, "formation_energy_with_fermi_level_in_mid_gap_eV": 6.94, "growth_for_these_energies": {"favours_the_defect": "most", "chemical_potentials_from_elements_at_0_K_eV": {"Sn": 0.0}, "in_equilibrium_with": ["elemental Sn"]}, "opposite_growth": {"chemical_potentials_from_elements_at_0_K_eV": {"Sn": -0.32}, "in_equilibrium_with": ["solid B₂O₃ from the Materials Project", "solid SnO₂ from the Materials Project"], "adds_to_formation_energy_eV": 0.32}, "unpaired_electrons": {"+4": 0, "+2": 0, "+1": 1, "0": 0}, "capture_of_a_carrier": {"charge_before": 4, "captures": "electron", "zero_phonon_line_eV": 2.75, "relaxation_energy_eV": null, "mean_phonon_energy_meV": null, "huang_rhys_factor": null, "classical_barrier_to_nonradiative_capture_eV": null, "emission_peak_if_radiative_eV": null, "emission_width_at_300_K_eV": null}}, "ground_state": {"method": "r²SCAN", "program": "our DFT code", "energy_above_hull_meV_per_atom": 0, "magnetic_order": "none"}, "notes_on_the_results": {"notes": ["Aligned by the mean electrostatic potential, HSE06's valence-band top lies 0.54 eV below r²SCAN's, and its conduction-band bottom 0.20 eV above r²SCAN's, whose gap is 4.05 eV with the supercell's settings. These values leave out spin–orbit coupling, which narrows the ground state's gap by 0.05 eV. Unless it is said below, a deep level stays put while those edges move, so its depth changes by that edge's shift.", "The formation energies and levels are from single points in our DFT code with r²SCAN, at the same k-point, on the structures that VASP relaxed: the perfect cell's and the defect's at charges of +4, +3, +2, +1 and 0. The elements' energies are our DFT code's too, as the chemical potentials are. The structures, the spins, the orbitals that decide which states count and the relaxation that follows a capture are VASP's. So are r²SCAN's own gap and band edges above.", "The level (+4/+2) takes more than one electron at once (negative U), and there the charge +3 lies 0.10 eV higher.", "At a charge of +2, it has 4 O at 2.15 to 2.59 Å, and one Sn atom has moved 1.1 Å away from it. At a charge of +1, with one unpaired electron and 70% of the atoms' spin on three Sn, it has 4 O at 2.16 to 2.61 Å, and one Sn atom has moved 1.0 Å away from it. At a charge of +4, it has 4 O at 1.98 to 2.25 Å, and one Sn atom has moved 1.4 Å away from it. At a charge of 0, it has 4 O at 2.15 to 2.56 Å, and one Sn atom has moved 1.1 Å away from it.", "At a charge of +4 the defect can capture an electron from the conduction-band bottom, which frees 2.75 eV. The energy that the atoms then give to phonons is too sensitive to the small forces that were left on the initial structure, so it isn't given, and nor is what follows from it. Any error in HSE06's gap passes into these energies. This capture is at the level (+4/+3), 2.04 eV above the valence-band top and 2.75 eV below the conduction-band bottom. That isn't among the levels above, since the state at a charge of +3 misses being stable by 0.10 eV where it comes nearest. In that state, with one unpaired electron and 56% of the atoms' spin on two Sn, it has 4 O at 2.04 to 2.39 Å, and one Sn atom has moved 1.4 Å away from it.", "No run was made at a negative charge, since the search stops where PBEsol shows no level of the defect's own for more electrons, so such a state isn't ruled out.", "O₂ is taken as no richer than at 1000 K and 1 bar, and all else is at 0 K. With the Fermi level less than 0.43 eV above the valence-band top its energy is below zero, so it would form until it had pushed the Fermi level back.", "The size correction reaches 2.9 eV, so the energy at a charge of +4 and +3 is less sure. The charge +1 is stable by only 0.01 eV, which is within this method's error, so it may not be stable at all. Each charge's spin was chosen at a k-point that splits degenerate levels, and in PBEsol unless another came close there, so a higher one may be the true one. Only its likeliest places were calculated, so a lower one may have been missed. Only the nearest neighbours are listed, so longer bonds may be left out. HSE06 often makes so wide a gap too narrow, by a few tenths of an eV or, in the widest, by over 2 eV, so levels may lie further from one edge or both than is given, and one just inside the true gap may be missed. The edges' error also passes into the formation energies of charged states, and of those with a shallow or localised carrier."]}, "run_times": {"this_property": ["Our DFT code, r²SCAN single point (24 atoms, 60 k-points): 15 s on 4 vCPUs (AMD EPYC).", "Our DFT code, HSE06 single point with band energies (24 atoms, 36 k-points, bands at 1 k-point): 51 s on 16 vCPUs (AMD EPYC).", "Our DFT code, r²SCAN single point with band energies (24 atoms, 147 k-points, bands at 4 k-points): 25 s on 4 vCPUs (AMD EPYC).", "Our DFT code, r²SCAN DFPT Γ-point phonons, permittivity and Born charges with their ground state (24 atoms, 60 k-points, further k-points of its own for the field's response): 56 s on 16 vCPUs (AMD EPYC).", "pydefect, finite-size charge corrections, 21 runs: 2 to 4 s each on 4 vCPUs (AMD EPYC), summing to 53 s.", "Our DFT code, r²SCAN single point, 6 runs (1 k-point): from 29 s (121 atoms) to 61 s (121 atoms, spin-polarised, charged cell) on 4 vCPUs (Intel Xeon), summing to 4.0 min.", "Its runs, timed or not, include those on the perfect crystal, and any on an element, but not those behind its hull of competing phases."]}}